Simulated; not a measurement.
{"formula": "Mg3Sn2O7", "space_group": "Cmc2_1", "property": "Seebeck coefficient against doping and temperature", "of": {"carriers": "holes"}, "method": {"name": "Boltzmann equation at a constant relaxation time, on HSE06's bands with spin–orbit coupling, as our own script fitted them to its levels and r²SCAN's", "program": "The DFT code and BoltzTraP2 26.3.1", "known_error": "In our only tests with gaps over 1 eV in r²SCAN, on three oxides and TiCoSb, whose gaps reach 2.2 eV, it fell short of all 14 measured coefficients, typically by a third. Our checks add no k-points between the lines that a note describes, so a value can occasionally be off by several times what they show, above all where many bands cross near an edge, as in a supercell."}, "notes": ["Each mass is that of one parabolic band with as many holes and the same conductivity or Seebeck coefficient.", "The values without an axis are for grains of all orientations side by side.", "While one sign of carrier conducts, the coefficient depends on how the relaxation time changes with energy, and not on its length. The second set of values has scattering in proportion to the density of states, which in doped crystals missed measurements by more, nearly always falling short, and sometimes had the wrong sign.", "Doping only moves the Fermi level in the static crystal's bands, which is crude at 10²¹ per cm³. Phonon drag and polarons are left out, and whether the crystal can be so doped or so heated isn't calculated.", "The remaining notes are on the crystal's structure and ground state.", "The gap in r²SCAN is typically 20 to 30% too narrow, by our tests."], "caution": "Some of these results are doubtful; see the notes after them.", "values": {"net_doping_per_cm3": [1e+18, 1e+19, 1e+20, 1e+21], "seebeck_coefficient_microvolt_per_K": {"300 K": [796, 597, 399, 203], "600 K": [854, 655, 457, 258], "900 K": [888, 689, 491, 292]}, "seebeck_coefficient_with_scattering_by_density_of_states_microvolt_per_K": {"300 K": [764, 566, 368, 179], "600 K": [838, 639, 441, 244], "900 K": [878, 679, 481, 283]}, "seebeck_coefficient_by_axis_microvolt_per_K": {"a": {"300 K": [797, 599, 401, 208], "600 K": [870, 671, 473, 276], "900 K": [913, 715, 517, 319]}, "b": {"300 K": [822, 624, 426, 228], "600 K": [869, 671, 472, 273], "900 K": [893, 694, 496, 297]}, "c": {"300 K": [784, 586, 388, 190], "600 K": [839, 641, 442, 244], "900 K": [874, 676, 477, 279]}}, "conductivity_over_relaxation_time_1e18_per_ohm_m_s": {"300 K": [0.005, 0.05, 0.49, 4.6], "600 K": [0.0032, 0.032, 0.32, 3.1], "900 K": [0.0024, 0.024, 0.24, 2.3]}, "conductivity_over_relaxation_time_by_axis_1e18_per_ohm_m_s": {"a": {"300 K": [0.0025, 0.025, 0.24, 2.2], "600 K": [0.0017, 0.017, 0.17, 1.6], "900 K": [0.0014, 0.014, 0.14, 1.4]}, "b": {"300 K": [0.0037, 0.037, 0.37, 3.6], "600 K": [0.0029, 0.029, 0.29, 2.8], "900 K": [0.0023, 0.023, 0.23, 2.2]}, "c": {"300 K": [0.0088, 0.088, 0.87, 7.8], "600 K": [0.0051, 0.051, 0.51, 4.8], "900 K": [0.0036, 0.036, 0.36, 3.4]}}, "fermi_level_below_the_valence_band_top_eV": {"300 K": [-0.19, -0.13, -0.07, 0.0], "600 K": [-0.43, -0.31, -0.19, -0.06], "900 K": [-0.68, -0.5, -0.32, -0.14]}, "conductivity_mass_in_electron_masses": {"300 K": [5.6, 5.6, 5.7, 6.2], "600 K": [8.7, 8.7, 8.7, 9.2], "900 K": [12, 12, 12, 12]}, "seebeck_mass_in_electron_masses": {"300 K": [10, 10, 10, 9.9], "600 K": [8.1, 8.1, 8.1, 7.8], "900 K": [7.0, 7.0, 7.0, 6.9]}, "highest_power_factor_over_relaxation_time_1e10_W_per_m_K2_s": {"300 K": 19, "600 K": 21, "900 K": 20}, "doping_at_that_power_factor_per_cm3": {"300 K": 1e+21, "600 K": 1e+21, "900 K": 1e+21}, "seebeck_coefficient_at_that_power_factor_microvolt_per_K": {"300 K": 203, "600 K": 258, "900 K": 292}, "gap_of_these_bands_eV": 4.24}, "structure": {"cell": {"a": 18.393, "b": 5.312, "c": 5.421}, "sites": [["Mg", "4a", 0, 0.2394, 0], ["Mg", "8b", 0.2002, 0.2651, 0.0958], ["Sn", "8b", 0.1054, 0.2523, 0.5374], ["O", "4a", 0, 0.1225, 0.625], ["O", "8b", 0.077, 0.411, 0.2026], ["O", "8b", 0.1371, 0.0691, 0.8491], ["O", "8b", 0.2075, 0.3806, 0.4626]], "relaxed_in": "r²SCAN", "starting_structure": "a calculated one from the Alexandria database"}, "ground_state": {"method": "r²SCAN", "program": "dft", "energy_above_hull_meV_per_atom": 70, "magnetic_order": "none"}, "notes_on_the_results": {"notes": ["The holes are so heavy that they may hop rather than move in bands, which the calculation assumes.", "The bands are r²SCAN's, corrected by a fit to HSE06's own levels at 48 k-points. Near the edges the fit misses a point that is left out of it by about 7 meV, on average.", "The bands have a gap of 4.24 eV, against a gap of 3.28 eV in r²SCAN with spin–orbit coupling.", "Within 0.3 eV of their top, the valence bands have maxima at a point near k = (0, 0.28, 0.33) (4 valleys), at a point near k = (0.99, 0.1, 0.17) (2 valleys, in one spin–orbit branch), at a point near k = (1, 0, 0.18) (2 valleys, in one spin–orbit branch, 0.01 eV lower), at the zone-boundary point k = (0.5, 0.5, 0.5) (one valley, 0.03 eV lower) and further off at other points. Here k is in the reciprocal axes of the conventional cell. Valleys with a barrier of under 15 meV between them count as one. Where the coupling parts the spins, a valley that is named for a point may lie beside it. Where two bands cross, the interpolation can make the crossing look like a valley.", "The sums count the calculated bands' states within 1.2 eV of the band edges, with BoltzTraP2's limit on the Fermi function's argument (fd._FD_XMAX) set to 60. For the second set, our script finds the mean squared velocity at each energy in bins of 0.005 meV, on up to eight randomly shifted k-meshes.", "BoltzTraP2 interpolated the bands from 357 k-points that symmetry leaves distinct, and misses further points near the edges by about 1 meV. The crystal's lattice planes lie up to 9.2 Å apart, so each k-point near a band edge was put on a line of 12 across the zone, at right angles to those planes. As a check, the sums were repeated with lines of half as many, and with a Fourier series that is smoother from one line to the next, each time with other random shifts. That changes the given tables of Seebeck coefficients and conductivities by 5% or less, with a coefficient's size taken as at least 86 μV/K and at most 500.", "The highest power factor is sought among the dopings of 10¹⁷ to 10²¹ per cm³ that give the coefficient the carriers' own sign, and leave the Fermi level within 0.5 eV of the gap. At 300, 600 and 900 K it is still rising at one of those limits."]}, "run_times": {"this_property": ["r²SCAN+SOC single point with band energies, 6 runs (24 atoms, 36 k-points): from 17 s (bands at 18 k-points) to 93 s (bands at 19 k-points) on 16 vCPUs, summing to 3.6 min.", "Gaussian-process model of a hybrid's correction to the bands, 4 runs: 1 to 4 s each on 4 vCPUs (AMD EPYC), summing to 9 s.", "HSE06+SOC single point with band energies, 6 runs (24 atoms, 15 k-points, light settings): from 66 s (bands at 9 k-points) to 3.6 min (bands at 6 k-points) on 32 vCPUs, summing to 12 min.", "r²SCAN+SOC single point with band energies, 4 runs (24 atoms, 36 k-points, bands at 63 k-points): 65 s to 2.6 min each on 16 vCPUs (Intel Xeon), summing to 6.9 min.", "BoltzTraP2, band interpolation and Boltzmann transport, 3 runs (24 atoms, 38 bands): from 43 s (357 irreducible k-points) to 58 s (257 irreducible k-points) on 4 vCPUs (AMD EPYC), summing to 2.4 min.", "BoltzTraP2, band interpolation and search for valleys (24 atoms, 38 bands, 111 irreducible k-points): 4 s on 4 vCPUs (AMD EPYC).", "Together these used 9.3 vCPU-hours."]}}